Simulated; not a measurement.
{"formula": "C8H7N3", "space_group": "P2_1/c", "property": "electric field gradients and quadrupole couplings", "method": {"name": "r²SCAN+rVV10", "program": "dft", "known_error": "In our tests on 74 crystals, 83 quadrupole couplings of various elements lay typically 10% from the measured ones, and within 25% four times in five, though small ones can be far off."}, "notes": ["The gradients are for atoms at rest. Vzz is the tensor's principal value of largest size. A coupling is the size of eQVzz/h, for the isotope's tabulated quadrupole moment Q (Stone, IAEA, INDC(NDS)-0833, 2021). A site's number counts its element's sites in the structure's order.", "Our tests had no ²H, and no ¹⁴N in a molecule. Where water or a CH₃, NH₃ or NH₄ group turns, a measured coupling is an average, and can be far smaller.", "The remaining notes are on the crystal's structure and ground state.", "In a crystal of molecules, the gap in r²SCAN+rVV10 was typically 35 to 45% narrower than by G₀W₀ in our tests."], "caution": "Some of these results are doubtful; see the notes after them.", "values": {"sites": {"C1": {"Vzz_1e21_V_per_m2": 2.86, "asymmetry": 0.15}, "C2": {"Vzz_1e21_V_per_m2": 2.76, "asymmetry": 0.15}, "C3": {"Vzz_1e21_V_per_m2": 2.77, "asymmetry": 0.17}, "C4": {"Vzz_1e21_V_per_m2": 3.13, "asymmetry": 0.1}, "C5": {"Vzz_1e21_V_per_m2": 2.78, "asymmetry": 0.38}, "C6": {"Vzz_1e21_V_per_m2": 2.44, "asymmetry": 0.61}, "C7": {"Vzz_1e21_V_per_m2": 3.13, "asymmetry": 0.53}, "C8": {"Vzz_1e21_V_per_m2": 3.48, "asymmetry": 0.1}, "H1": {"Vzz_1e21_V_per_m2": 2.93, "asymmetry": 0.07, "isotope": "2H", "quadrupole_coupling_size_MHz": 0.203, "highest_NQR_line_MHz": 0.156}, "H2": {"Vzz_1e21_V_per_m2": 2.89, "asymmetry": 0.06, "isotope": "2H", "quadrupole_coupling_size_MHz": 0.199, "highest_NQR_line_MHz": 0.153}, "H3": {"Vzz_1e21_V_per_m2": 2.92, "asymmetry": 0.07, "isotope": "2H", "quadrupole_coupling_size_MHz": 0.202, "highest_NQR_line_MHz": 0.155}, "H4": {"Vzz_1e21_V_per_m2": 2.77, "asymmetry": 0.05, "isotope": "2H", "quadrupole_coupling_size_MHz": 0.192, "highest_NQR_line_MHz": 0.146}, "H5": {"Vzz_1e21_V_per_m2": 3.63, "asymmetry": 0.04, "isotope": "2H", "quadrupole_coupling_size_MHz": 0.251, "highest_NQR_line_MHz": 0.191}, "H6": {"Vzz_1e21_V_per_m2": 2.6, "asymmetry": 0.19, "isotope": "2H", "quadrupole_coupling_size_MHz": 0.18, "highest_NQR_line_MHz": 0.143}, "H7": {"Vzz_1e21_V_per_m2": 2.57, "asymmetry": 0.18, "isotope": "2H", "quadrupole_coupling_size_MHz": 0.178, "highest_NQR_line_MHz": 0.141}, "N1": {"Vzz_1e21_V_per_m2": -5.77, "asymmetry": 0.2, "Vzz_axis": "at 59° to the line to its nearest atom, an H", "isotope": "14N", "quadrupole_coupling_size_MHz": 2.85, "highest_NQR_line_MHz": 2.28}, "N2": {"Vzz_1e21_V_per_m2": -5.39, "asymmetry": 0.96, "Vzz_axis": "at 53° to its shortest bond (to C)", "isotope": "14N", "quadrupole_coupling_size_MHz": 2.66, "highest_NQR_line_MHz": 2.63}, "N3": {"Vzz_1e21_V_per_m2": -3.97, "asymmetry": 0.75, "Vzz_axis": "at 88° to the line to its nearest atom, an H", "isotope": "14N", "quadrupole_coupling_size_MHz": 1.96, "highest_NQR_line_MHz": 1.84}}}, "structure": {"cell": {"a": 8.046, "b": 6.504, "c": 12.725, "beta": 99.36}, "sites": [["C", "4e", 0.0848, 0.2519, 0.1093], ["C", "4e", 0.1078, 0.1173, 0.1956], ["C", "4e", 0.1531, 0.2093, 0.0177], ["C", "4e", 0.2029, 0.5621, 0.6944], ["C", "4e", 0.2418, 0.0283, 0.0152], ["C", "4e", 0.2676, 0.604, 0.6024], ["C", "4e", 0.3211, 0.5716, 0.4306], ["C", "4e", 0.3656, 0.7227, 0.0689], ["H", "4e", 0.0122, 0.1088, 0.6135], ["H", "4e", 0.0493, 0.1535, 0.2644], ["H", "4e", 0.1369, 0.1845, 0.4511], ["H", "4e", 0.2245, 0.6646, 0.7625], ["H", "4e", 0.2725, 0.1371, 0.826], ["H", "4e", 0.3988, 0.5604, 0.2078], ["H", "4e", 0.4899, 0.0473, 0.6005], ["N", "4e", 0.3278, 0.5039, 0.3364], ["N", "4e", 0.3895, 0.7423, 0.9677], ["N", "4e", 0.4242, 0.5693, 0.1309]], "relaxed_in": "r²SCAN+rVV10", "starting_structure": "a measured one from the Crystallography Open Database"}, "ground_state": {"method": "r²SCAN+rVV10", "program": "dft", "energy_above_hull_meV_per_atom": 169, "magnetic_order": "none"}, "notes_on_the_results": {"notes": ["By Löwdin's projections, N1's p orbital along the axis of Vzz holds 1.57 electrons, and the two across it 1.26 each on average; N2's p orbital along the axis of Vzz holds 1.53 electrons, and the two across it 1.24 each on average; N3's p orbital along the axis of Vzz holds 1.54 electrons, and the two across it 1.31 each on average. These counts move charge from anions to cations, so they compare only between sites with like neighbours, and to about 0.03 electron. In our tests such counts followed large changes of a gradient, but not always those of about 10%.", "Where the asymmetry is near 1, Vzz's sign and axis say little.", "The remaining notes are on the crystal's structure and ground state.", "Its volume ends 6% smaller than in the measured structure from which it began. The calculation leaves out thermal and zero-point expansion."]}, "run_times": {"this_property": ["r²SCAN+rVV10 single point with electric field gradients (72 atoms, 60 k-points): 55 s on 16 vCPUs (Intel Xeon).", "r²SCAN+rVV10 single point (72 atoms, 60 k-points): 44 s on 16 vCPUs (Intel Xeon).", "Together these used 26 vCPU-minutes."]}}